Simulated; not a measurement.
{"film": "amorphous Ga–Zn oxide (Ga:Zn = 1:2)", "defect": "one added H", "method": "Plane-wave PAW DFT in VASP 6.6.1, with the potentials In_d, Ga_d_GW, Zn, O and H, at 450 eV, in a periodic amorphous cell of about 72 metal atoms, made self-consistent at the one k-point (¼, ¼, ¼). Each run begins with a rough one in PBEsol, which in a charged cell gives a BRMIX warning, as it starts from neutral atoms. Every run is a single point at a structure that r²SCAN relaxed in our DFT code, in a cell that a learned potential had quenched. A defect's structure is a minimum from a search about one site. It needn't be the lowest there, nor its charge the stable one. The cell has one defect for about 100 O, and a uniform background cancels any charge. Its O are matched to the perfect film's by the least movement, which also names any vacant site, and a distance from the defect is from the nearest of that site and its H. r²SCAN and LAK are meta-GGAs, and HSE06 is a screened hybrid. A shift is a core electron's binding energy, as XPS sees it, less its element's mean in the perfect cell. An initial-state shift has no hole, and is that of the depth of r²SCAN's 1s level, for the metals too. A shift with the hole comes from the cost in total energy of taking an electron from one atom's O 1s, In 3d, Ga 2p or Zn 2p shell and out of the cell, while the valence electrons relax, without spin, and the atoms and the other core electrons are held. That cost less the 1s level's depth is set against its mean over eight O, or two atoms of that metal, drawn at random from the perfect cell, and the difference is added to the initial-state shift. A defect's cell is aligned with the perfect one on the levels of the half of the atoms that lie furthest from the defect. The atoms described are any hydroxyl's O, the nearest metal to any H on metal and, where electrons are trapped, the nearby metal or pair of metals whose spheres gain most s electrons in r²SCAN. Beside an H, those must also match the metals that hold the electrons in our DFT code. If that leaves no O or no metal, the most changed one is added, which is that within 4 Å whose 1s level the defect moves most, up or down. In, Ga and Zn count as bonded to O within 2.65, 2.35 and 2.5 Å, and to H within 2.45, 2.2 and 2.25, and H to O within 1.3.", "film's_making": "The film is modelled by 7 cubic, periodic and stoichiometric cells of 156 atoms, with no surface and no hydrogen of their own. A learned potential cooled each from a melt, at 30 K/ps from 1,900 to 700 K, at no pressure. Most compositions were cooled more slowly, but those like this one then tend to crystallise. 1 more of this film's cells was dropped for beginning to crystallise. r²SCAN relaxed the cells to zero pressure, though a cube keeps a shear stress of about 1 GPa, and aged them: it put a vacancy (neutral, and +2) or a proton at each O, or a hydride beside each metal atom, relaxed, undid that and relaxed again, and kept any form that was over 0.04 eV lower with no O–O or metal–metal bond. A wider search can still find lower ones. A sputtered or ALD film isn't made so, and its structure may differ.", "known_errors": "An initial-state shift can have the wrong sign beside a defect: in our first 450 or so defects, r²SCAN's hole added 0.4 to 1.0 eV at a hydroxyl, and took 0.3 to 1.0 eV from a metal with trapped electrons, 0.2 ± 0.1 from a hydride's metal and 0.1 ± 0.2 from an O beside a vacancy. Beside a charged defect that was alone, with no free carriers, the shifts would be roughly 0.2 eV higher for each positive charge and lower for each negative one, which can be 100% of them, and that isn't added. The few drawn atoms leave the zero of the shifts with a hole unsure by about 0.04 eV, or 8% of a shift of 0.5 eV. In five defects' cells, a cutoff of 600 eV or four k-points moved r²SCAN's shifts by at most 0.01 eV, or 2% of their mean size. Between gases, such shifts were within about 5% of those of PySCF with all electrons, though each metal had only two or three gases. No larger cell was tried, and no second code has repeated a film.", "lab_check": "Against hydroxyls' measured O 1s shifts in eight crystalline hydroxides and oxyhydroxides, r²SCAN's were 14% (0.16 eV) off on average, mostly too small, which passes our bar of 25%. LAK's and HSE06's were 12% off. In amorphous InGaZnO₄, ZnGa₂O₄ and ZnAl₂O₄, seven separations of O 1s from a metal's line, less the same in that metal's own oxide, were 92% (0.23 eV) off in r²SCAN, which misses that bar, though the sources themselves scatter by 0.1 to 0.3 eV. The shifts of metal–metal bonds in GaSe and InSe had the right sign and were 33% too small, but are too few for a test. No shift at a vacancy or a hydride was checked.", "series": "XPS shifts: added H atoms in amorphous Ga–Zn oxide (Ga:Zn = 1:2)", "cell": {"name": "cell 3, site 96, from a search of the whole cell", "atoms_with_no_defect": "Ga24 Zn48 O84", "side_Å": 12.61, "film's_density_g/cm³": 5.14}, "charge": "−1", "hydrogen_is": "a hydroxyl", "atoms_within_4_Å_of_the_defect_or_described_below,_by_their_numbers_in_this_cell,_xyz_in_Å": "H 156: 0.00 0.00 0.00; O 98: 0.61 -0.76 0.07; O 141: -0.77 1.25 -1.33; Zn 68: -1.73 -0.35 -1.74; Ga 15: -0.02 -2.19 1.17; Zn 35: 1.06 1.58 -1.82; Zn 37: 2.68 -0.38 0.28; O 155: -1.47 -1.51 1.95; Zn 55: 1.03 -2.44 -1.50; O 134: -0.86 -1.98 -2.32; Ga 14: -1.25 0.10 2.92; O 96: 2.99 0.95 -1.10; O 104: -0.12 -3.51 -0.12; O 127: 2.83 -2.14 -0.47; Zn 66: -1.36 2.49 2.30; O 116: 3.08 0.11 2.03; O 95: 1.35 -2.62 2.26; O 78: 1.57 0.62 -3.39; Ga 7: -1.62 2.62 -2.23; O 123: 1.47 3.36 -1.17; O 84: -3.67 -0.40 -1.26; Zn 71: 2.02 -0.85 3.22", "about_this_form": ["Unlike most, this form came from a search of the whole cell, and its H lies within 3.5 Å of the site.", "Its H is bonded as at charge +1, and metals nearby trap the two further electrons. Except in Ga-rich films with no In, such forms nearly always lie over their site's form at +1 in HSE06, even with the Fermi level at the conduction edge.", "The film doesn't go back once this defect is undone, so its changes include a lasting rearrangement."], "atoms": [{"line": "O 1s of atom 98", "is": "a hydroxyl's O", "neighbours_(and_how_many_O_each_metal_has)": "Ga at 1.92 Å (4 O), Zn at 2.12 Å (4 O), Zn at 2.34 Å (5 O); H at 0.974 Å", "from_the_defect_Å": 0.97, "in_the_perfect_film": "Ga at 1.85 Å (4 O), Zn at 2.07 Å (5 O), Zn at 2.09 Å (4 O), Zn at 2.31 Å (5 O)", "moved_from_there_Å": 0.33, "initial-state_shift_in_r²SCAN_eV": 0.98, "of_which_the_change_from_the_perfect_film_eV": 1.29, "shift_with_the_hole_eV": {"r²SCAN": 1.52, "LAK": 1.65, "HSE06": 1.56}}, {"line": "Ga 2p of atom 14", "is": "a metal with a share of the trapped electrons", "neighbours": "O at 1.89, 1.90 and 1.97 Å; nearest metal Zn at 2.47 Å", "from_the_defect_Å": 3.17, "in_the_perfect_film": "O at 1.80, 1.80, 1.83 and 1.92 Å; nearest metal Zn at 3.03 Å", "moved_from_there_Å": 1.21, "s_electrons_gained_in_r²SCAN": 0.1, "initial-state_shift_in_r²SCAN_eV": -0.23, "of_which_the_change_from_the_perfect_film_eV": -0.22, "shift_with_the_hole_eV": {"r²SCAN": -0.71, "LAK": -0.71, "HSE06": -0.8}}, {"line": "Zn 2p of atom 66", "is": "a metal with a share of the trapped electrons", "neighbours": "O at 1.94, 2.04 and 2.19 Å; nearest metal Ga at 2.47 Å", "from_the_defect_Å": 3.65, "in_the_perfect_film": "O at 1.88, 1.91, 1.92 and 2.12 Å; nearest metal Zn at 2.70 Å", "moved_from_there_Å": 1.04, "s_electrons_gained_in_r²SCAN": 0.05, "initial-state_shift_in_r²SCAN_eV": 0.4, "of_which_the_change_from_the_perfect_film_eV": 0.11, "shift_with_the_hole_eV": {"r²SCAN": -0.18, "LAK": -0.18, "HSE06": -0.25}}], "other_atoms_within_4_Å": {"columns": "the atom (and its neighbours), its distance from the defect in Å, its initial-state shift in r²SCAN, and the change in that from the perfect film, in eV", "rows": ["O 141 (GaZn2, was GaZn3) 1.98 0.09 -0.05", "Zn 68 (4 O) 2.48 0.23 -0.02", "Ga 15 (4 O) 2.49 0.23 0.30", "Zn 35 (4 O, was 5 O) 2.64 0.17 0.33", "Zn 37 (4 O) 2.72 -0.13 0.38", "O 155 (Ga2Zn) 2.87 0.10 -0.26", "Zn 55 (5 O) 3.04 0.46 0.38", "O 134 (Zn4) 3.17 0.14 0.29", "O 96 (GaZn3) 3.32 0.29 0.30", "O 104 (Ga2Zn2) 3.52 0.54 0.43", "O 127 (Zn4) 3.58 -0.07 0.52", "O 116 (Zn3) 3.69 -0.36 0.12", "O 95 (GaZn3) 3.72 0.22 0.14", "O 78 (GaZn2) 3.78 -0.14 0.12", "Ga 7 (4 O) 3.80 -0.17 0.02", "O 123 (Zn4) 3.85 0.10 0.45", "O 84 (GaZn3) 3.90 -0.12 0.01", "Zn 71 (4 O) 3.90 -0.02 0.15"]}, "initial-state_shifts_in_r²SCAN_of_the_cell's_83_O_other_than_a_hydroxyl's": {"mean_change_from_the_perfect_film_of_the_11_within_4_Å_eV": 0.19, "greatest_eV": {"here": 0.78, "at_the_same_sites_in_the_perfect_film": 0.91}, "number_over_+0.8_eV": {"here": 0, "at_the_same_sites_in_the_perfect_film": 3}}, "rough_addition_to_the_shifts_beside_the_defect_if_it_were_alone,_with_no_background_or_free_carriers,_as_a_point_charge_in_the_film's_calculated_static_permittivity_eV": -0.26, "mean_seconds_for_one_hole_on_16_vCPUs,_with_the_last_two_starting_from_r²SCAN's_orbitals": {"the start in PBEsol": 222, "r²SCAN": 263, "LAK": 335, "HSE06": 2384}, "run_times": ["r²SCAN ground state, with core levels and field gradients, in VASP, 2 runs (156 to 157 atoms): 485 to 651 s each on 16 vCPUs (AMD EPYC).", "single points with a core hole in r²SCAN, then LAK, then HSE06, in VASP, 3 runs (157 atoms): 2,498 to 3,987 s each on 16 vCPUs (AMD EPYC).", "LAK ground state, with core levels and field gradients, in VASP (157 atoms): 459 s on 16 vCPUs (Intel Xeon).", "HSE06 ground state, with core levels and field gradients, in VASP (157 atoms): 2,985 s on 16 vCPUs (AMD EPYC)."]}